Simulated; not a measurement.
{"molecule": "Nb(SH)", "what": "The cross section and rate for the ionisation of (sulfanyl)niobium by electrons, with its polarisability, in the gas", "formula": "HNbS", "ligands": {"SH": "sulfanyl"}, "about": "Each species is calculated as one molecule in vacuum, in its lowest form found. Molecules are chosen to fill series, and some have never been made.", "series": ["The ions of M(SH), in the gas", "The ions of NbX, in the gas", "The ions of Nb(SH)ₙ, in the gas"], "method": {"structure": "The lowest form found of the neutral, a quintet, from starts that the learned potential OrbMol-v2 proposed. It was relaxed in ωB97X-D3(BJ), in PySCF.", "cross_section": "The binary-encounter-Bethe (BEB) model of Kim and Rudd (Phys. Rev. A 50, 3954), a formula with no fitted constant, on the binding and kinetic energies of Hartree–Fock orbitals from PySCF 2.15.1. Those are in def2-TZVP. The level with the largest share (97%) of the orbital that ωB97X-D3(BJ)'s ion lacks is moved to ωB97M-V's vertical ionisation energy, as is any that lies above that, and the others keep Hartree–Fock's energies, which are often too deep. The rates depend strongly on those levels, so they're rougher than the peak. It's the total over all the ions that a collision gives, but leaves out excitation followed by autoionisation. Orbitals of like energies are listed together. Atoms beyond Ne have that basis uncontracted, and SBKJC core potentials, after Huo and Kim (Chem. Phys. Lett. 319, 576). Ionisation from those cores is left out.", "on_G₀W₀'s_levels": "The same sum, on ωB97X-D3(BJ)'s orbitals in that basis, with their binding energies from PySCF's G₀W₀ (density-fitted, by analytic continuation), and with no level moved. Each estimates a band of the photoelectron spectrum, without spin–orbit coupling, though beyond about 20 eV a real band often breaks up into satellites. Levels that DFT puts deeper than 40 eV only keep DFT's energies, and are marked so. A level's make-up is Löwdin's, in the free atoms' orbitals. Each spin has levels of its own, which only roughly stand for the ion's multiplets.", "dipole_and_polarisability": "ωB97M-V without its VV10 term, in PySCF, with all electrons in x2c-TZVPPall and diffuse functions. The polarisability is the electronic part alone, from the dipole in small static fields."}, "checks_against_measurements": ["On 1 measured peak cross section of a transition metal's compound, BEB on Hartree–Fock's levels is off by 0.30 Å² (2.0%), but that is too few to judge. BEB on G₀W₀'s levels is off by 9.7%.", "The rates, and the cross sections away from the peak, aren't checked.", "On 23 measured first photoelectron bands of transition metals' compounds (mostly closed shells), G₀W₀ is off by a mean of 0.25 eV (2.6%) and at most 0.7 eV, which passes the limit of 5% that was set beforehand. Their deeper levels aren't checked.", "On 16 measured polarisabilities (of hydrides, halides, three metallocenes and OsO4), ωB97M-V is off by a mean of 0.31 Å³ (3.6%), which passes the limit of 6% that was set beforehand, as do its trends. It had no case like this one, so this counts as unchecked."], "vertical_ionisation_energy_eV": {"ωB97M-V": 6.93, "PBE0-D3(BJ)": 7.08, "r²SCAN-D4": 7.15, "B2GP-PLYP-D3(BJ)": 6.95, "CCSD(T)": 7.05}, "Hartree–Fock_orbitals_[binding_eV,kinetic_eV,electrons]": [[7.2, 17.1, 1, "moved to the ionisation energy"], [8.9, 39.4, 1], [9.1, 43.5, 2], [9.6, 17.4, 1], [9.8, 17.6, 1], [10.6, 21.0, 1], [11.0, 26.1, 1], [13.9, 18.9, 1], [14.3, 19.7, 1], [24.8, 12.9, 2], [41.5, 46.4, 2], [43.0, 45.1, 1], [47.1, 44.5, 3], [71.9, 31.0, 1], [75.8, 30.3, 1]], "BEB_cross_section_Å²": {"8 eV": 0.251, "10 eV": 0.953, "12 eV": 2.3, "15 eV": 4.23, "20 eV": 6.69, "30 eV": 9.23, "50 eV": 10.6, "70 eV": 10.4, "100 eV": 9.68, "200 eV": 7.23, "500 eV": 4.07, "1000 eV": 2.43}, "its_peak": {"eV": 56, "Å²": 10.6}, "BEB_rate_coefficient_for_Maxwellian_electrons_m³_per_s": {"kT = 2 eV": {"value": 1.2e-15, "with_the_methods'_highest_and_lowest_ionisation_energies": [1.1e-15, 1.2e-15]}, "kT = 3 eV": {"value": 6.4e-15, "with_the_methods'_highest_and_lowest_ionisation_energies": [6.1e-15, 6.4e-15]}, "kT = 5 eV": {"value": 2.9e-14, "with_the_methods'_highest_and_lowest_ionisation_energies": [2.8e-14, 2.9e-14]}, "kT = 10 eV": {"value": 1.1e-13, "with_the_methods'_highest_and_lowest_ionisation_energies": [1e-13, 1.1e-13]}}, "on_G₀W₀'s_levels": {"G₀W₀_levels_[binding_eV,kinetic_eV,electrons,make-up]": [[7.1, 21.4, 1, "58% Nb 5s, 37% Nb 4d"], [7.3, 42.0, 3, "93% Nb 4d"], [9.5, 18.3, 2, "88% S 3p"], [10.1, 21.6, 1, "84% S 3p"], [10.4, 23.7, 1, "76% S 3p"], [13.3, 19.3, 2, "56% S 3p, 25% H 1s"], [21.2, 13.0, 2, "72% S 3s"], [37.4, 45.9, 1, "100% Nb 4p"], [38.5, 45.4, 2, "99% Nb 4p"], [41.2, 44.9, 3, "99% Nb 4p", "DFT's"], [64.2, 31.1, 1, "99% Nb 4s", "DFT's"], [66.2, 30.8, 1, "99% Nb 4s", "DFT's"]], "BEB_cross_section_Å²": {"8 eV": 0.403, "10 eV": 1.6, "12 eV": 3.22, "15 eV": 5.4, "20 eV": 8.05, "30 eV": 10.8, "50 eV": 12.2, "70 eV": 12.0, "100 eV": 11.1, "200 eV": 8.21, "500 eV": 4.6, "1000 eV": 2.73}, "its_peak": {"eV": 54, "Å²": 12.2}, "BEB_rate_coefficient_for_Maxwellian_electrons_m³_per_s": {"kT = 2 eV": 1.8e-15, "kT = 3 eV": 8.7e-15, "kT = 5 eV": 3.6e-14, "kT = 10 eV": 1.3e-13}, "agreement": "Its first level, at 7.10 eV, is 2% above ωB97M-V's vertical ionisation energy without its spin–orbit shift. Its peak is 16% above that on Hartree–Fock's levels, and its rate at kT = 3 eV is 36% above theirs."}, "in_ωB97M-V": {"dipole_moment_D": 3.62, "mean_polarisability_Å³": 15.4}, "atoms_in_ωB97X-D3(BJ)_Å": "Nb 0.000 0.000 0.000; S -1.269 1.292 -1.486; H -0.273 1.803 -2.234", "run_times": ["ωB97X-D3(BJ) relaxations of a neutral species, with its vibrations, and its single points in four functionals and with spin–orbit coupling, and its ions at that structure, its Hartree–Fock orbitals and its dipole in small fields, in PySCF (3 atoms): 448 s on 4 vCPUs (AMD EPYC).", "ωB97X-D3(BJ) single points of a neutral and its cation, with the neutral's Hartree–Fock orbitals and G0W0 levels, in PySCF (3 atoms): 26 s on 4 vCPUs (AMD EPYC)."]}